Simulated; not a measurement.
{"formula": "CaAuZn2Sn", "space_group": "I4mm", "property": "electric field gradients and quadrupole couplings", "method": {"name": "r²SCAN", "program": "dft", "known_error": "These runs use's own PAW data, which differ from the ground state's."}, "notes": ["The gradients are for atoms at rest. Vzz is the tensor's principal value of largest size. A coupling is the size of eQVzz/h, for the isotope's tabulated quadrupole moment Q (Stone, IAEA, INDC(NDS)-0833, 2021).", "Spin–orbit coupling is left out, which can move the gradients at and beside Au and Sn. In our tests it moved some heavy elements' by next to nothing, and Bi's in Bi₂Se₃ by over half.", "The remaining notes are on the crystal's structure and ground state.", "r²SCAN puts grey tin, the reference for Sn, about 0.1 eV per atom too far below white tin, the metal (against the real difference in Mehl et al., arXiv:2010.07168). So a metal's formation energy can be about 0.1 eV too high for each Sn atom, as our fit to measured intermetallics also finds, with a wide scatter. That changes its energy above the hull only where elemental Sn is a competing phase."], "caution": "Some of these results are doubtful; see the notes after them.", "values": {"sites": {"Ca": {"Vzz_1e21_V_per_m2": 1.84, "asymmetry": 0.0, "isotope": "43Ca", "quadrupole_coupling_size_MHz": 1.82, "highest_NQR_line_MHz": 0.389}, "Au": {"Vzz_1e21_V_per_m2": -8.16, "asymmetry": 0.0, "Vzz_axis": "along c (towards a neighbouring Sn)", "isotope": "197Au", "quadrupole_coupling_size_MHz": 108, "highest_NQR_line_MHz": 53.9}, "Zn": {"Vzz_1e21_V_per_m2": -0.92, "asymmetry": 0.76, "isotope": "67Zn", "quadrupole_coupling_size_MHz": 2.71, "highest_NQR_line_MHz": 0.745}, "Sn": {"Vzz_1e21_V_per_m2": 4.93, "asymmetry": 0.0}}}, "structure": {"cell": {"a": 4.303, "c": 11.588}, "sites": [["Ca", "2a", 0, 0, 0], ["Au", "2a", 0, 0, 0.3936], ["Zn", "4b", 0, 0.5, 0.2666], ["Sn", "2a", 0, 0, 0.6259]], "relaxed_in": "r²SCAN", "starting_structure": "a guess, made by putting other elements into a known structure and scaling its cell"}, "ground_state": {"method": "r²SCAN", "program": "dft", "energy_above_hull_meV_per_atom": 59, "magnetic_order": "none"}, "notes_on_the_results": {"notes": ["At Au, a coarser mesh of k-points changes the gradient by 6%.", "By Löwdin's projections in the DFT code, Au's d orbitals hold 9.73 electrons, and dxy + dx²−y² − (dxz + dyz)/2 − dz² is +0.02, with z along the axis of Vzz. These counts move charge from anions to cations, so they compare only between sites with like neighbours, and to about 0.03 electron. A positive imbalance makes Vzz more positive, but uneven p orbitals, which aren't counted, often outweigh it.", "The gradient at Au is less sure than the known error says. Those of linear gold(I) were 11 to 38% too small, and those of square-planar gold(III) up to 1.9 mm/s off, most of all where the measured one is near zero.", "At Ca, Zn and Sn, a coarser mesh of k-points may change the gradient by up to a quarter, or by 0.04 × 10²¹ V/m² where it is small."]}, "run_times": {"this_property": ["r²SCAN single point with electric field gradients (5 atoms, 4,000 k-points): 1.9 min on 4 vCPUs (Intel Xeon).", "r²SCAN single point with electric field gradients on a coarser k-mesh as a check (5 atoms, 1,728 k-points): 31 s on 4 vCPUs (Intel Xeon).", "r²SCAN single point (5 atoms, 864 k-points): 13 s on 4 vCPUs (AMD EPYC).", "Together these used 10 vCPU-minutes."]}}